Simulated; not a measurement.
{"formula": "ZnAl2O4", "space_group": "Fd-3m", "property": "the phonon spectrum, its stability, and the vibrational entropy and zero-point energy", "method": {"name": "harmonic phonons, starting from the crystal as relaxed in r²SCAN", "program": "dft", "settings": {"functional": "r2SCAN"}, "run_in": "r²SCAN", "as_run": ["Harmonic phonons with r²SCAN, by frozen waves at 8 distinct wavevectors, interpolated by phonopy from a superlattice that is at least 22 Å across. The LO–TO splitting is from Born charges and ε∞ found by perturbation theory with r²SCAN."], "by_quantity": ["standard entropy: r²SCAN, harmonic, at 298 K", "heat capacity: r²SCAN, harmonic, at constant volume, at 298 K", "highest phonon at Γ without LO–TO splitting: r²SCAN, harmonic"], "in_general": "Force constants come from frozen waves, after relaxing the crystal again if the functional is another, and the LO–TO splitting from Born charges. Anharmonicity is left out, so a structure that heat keeps stable can have imaginary modes. Soft modes depend strongly on the cell, and therefore on the functional. Nine in ten simple crystals' entropies lie within 6% of measured ones (76 tests; CRC Handbook; Robie and Hemingway, 1995). The DFT code gives the forces and Born charges. Our own scripts find the force constants and frequencies at the calculated wavevectors. phonopy interpolates between them, and the scripts sum over its modes."}, "notes": ["Harmonic phonons with r²SCAN, by frozen waves at 8 distinct wavevectors, interpolated by phonopy from a superlattice that is at least 22 Å across. The LO–TO splitting is from Born charges and ε∞ found by perturbation theory with r²SCAN.", "Dispersion: every mode's frequency in cm⁻¹ along three lines from Γ, in the reciprocal axes of the conventional cell, up to the wave that doubles the primitive cell. A point with * is interpolated. At ζ = 0 the modes have the field of a long wave along that line."], "values": {"has_no_imaginary_phonon_by_r²SCAN": true, "lowest_optical_phonon_at_Γ_(negative_if_imaginary)_by_r²SCAN_in_cm⁻¹": 193, "highest_phonon_at_Γ_without_the_LO_shift_by_r²SCAN_in_cm⁻¹": 781, "lowest_phonon_among_the_waves_that_double_the_cell_(negative_if_imaginary)_by_r²SCAN_in_cm⁻¹": 123, "most_imaginary_phonon_(negative_or_0_if_there_is_none)_by_r²SCAN_in_cm⁻¹": 0, "top_of_the_phonon_spectrum_by_r²SCAN_in_cm⁻¹": 830, "mean_phonon_frequency_by_r²SCAN_in_cm⁻¹": 453, "ratio_of_the_lowest_phonon_gap's_upper_edge_to_its_lower_(1_if_there_is_no_gap)_by_r²SCAN": 1, "zero-point_energy_by_r²SCAN_in_meV_per_atom": 84.2, "vibrational_entropy_at_298_K_by_r²SCAN_in_J/(K·mol_of_atoms)": 12.9, "harmonic_heat_capacity_at_298_K_by_r²SCAN_in_J/(K·mol_of_atoms)": 16.8}, "structure": {"origin_choice": 2, "cell": {"a": 8.079}, "sites": [["Zn", "8a", 0.125, 0.125, 0.125], ["Al", "16d", 0.5, 0.5, 0.5], ["O", "32e", 0.2641, 0.2641, 0.2641]], "relaxed_in": "r²SCAN", "starting_structure": "a measured one from the Crystallography Open Database"}, "notes_on_the_results": {"notes": ["Stability: no mode is imaginary at the wavevectors that were calculated, and the interpolation finds none between them, though it can miss a weak instability to a uniform strain.", "At Γ the optical modes are at 193 (×3), 220 (×3), 257 (×3), 361 (×3), 397 (×2), 422 (×2), 470 (×3), 483 (×3), 507 (×3), 549 (×3), 604 (×2), 657 (×3), 660 (×3), 671, 770 and 781 cm⁻¹. That is without the field of a longitudinal wave, with which the highest is 830 cm⁻¹. No mode elsewhere is higher.", "On the zone's boundary, where a wave doubles the cell, the lowest mode at each point is 123 cm⁻¹ at L and 155 cm⁻¹ at X. The softest has 45% of its kinetic energy on Zn, 28% on O and 27% on Al, and moves the atoms mostly across the wavevector.", "The spectrum has no gap wider than 6 cm⁻¹.", "The mean frequency is 453 cm⁻¹. By element it is 206 for Zn, 432 for Al and 525 for O. At 298 K the root-mean-square displacement along one axis is 0.064 Å for Zn, 0.057 Å for Al and 0.061 Å for O.", "The zero-point energy is 84.2 meV per atom, and the vibrational free energy, with it, is 69 meV per atom at 298 K, 5 at 600 K and −133 at 1000 K. At 298 K the entropy is 12.9 and the heat capacity at constant volume 16.8 J/(K·mol of atoms), which is 67% of 3R. These leave out anharmonicity and thermal expansion.", "Along (ζ, 0, 0), ζ = 0: 0 (×3), 193 (×3), 220 (×2), 230, 257 (×3), 361 (×3), 397 (×2), 422 (×2), 470 (×3), 483 (×2), 507 (×3), 532, 549 (×2), 604 (×2), 616, 657 (×2), 660 (×3), 671, 770, 781, 830; ζ = 1/2: 106 (×2), 154, 178 (×2), 188, 233 (×2), 250, 279, 285 (×2), 351, 388 (×2), 398, 399, 414, 455, 464 (×2), 469 (×2), 496 (×2), 499, 524, 535, 574 (×2), 585, 590, 612, 631 (×2), 634, 667 (×2), 708, 766, 778, 797; ζ = 1: 155 (×2), 163 (×2), 196 (×2), 230 (×2), 319 (×2), 341 (×2), 360 (×2), 384 (×2), 405 (×2), 438 (×2), 450 (×2), 501 (×2), 505 (×2), 540 (×2), 550 (×2), 619 (×2), 619 (×2), 640 (×2), 661 (×2), 718 (×2), 774 (×2).", "Along (ζ, ζ, 0), ζ = 0: as above; ζ = 1/2: 110, 143, 168, 170, 183, 198, 228, 264, 267, 271, 286, 337, 346, 380, 389, 409, 412, 432, 447, 448, 450, 467, 476, 495, 504, 506, 513, 543, 562, 567, 573, 601, 603, 628, 629, 642, 644, 666, 720, 767, 778, 797; ζ = 1: 155 (×2), 163 (×2), 196 (×2), 230 (×2), 319 (×2), 341 (×2), 360 (×2), 384 (×2), 405 (×2), 438 (×2), 450 (×2), 501 (×2), 505 (×2), 540 (×2), 550 (×2), 619 (×2), 619 (×2), 640 (×2), 661 (×2), 718 (×2), 774 (×2).", "Along (ζ, ζ, ζ), ζ = 0: as above; ζ = 1/4: 77 (×2), 153, 179 (×2), 193, 226 (×2), 252, 261, 283 (×2), 366 (×2), 379, 402 (×2), 433 (×2), 461, 473, 479 (×2), 486 (×2), 508 (×2), 550 (×2), 557, 595 (×2), 601, 634, 640 (×2), 659 (×2), 709, 766, 780, 824; ζ = 1/2: 123 (×2), 155 (×2), 182, 216, 228 (×2), 248, 328 (×2), 342, 347 (×2), 401, 401, 409 (×2), 446, 450 (×2), 484 (×2), 494 (×2), 502 (×2), 567 (×2), 571 (×2), 578, 579, 640 (×2), 642 (×2), 645, 719, 766, 779, 817."]}, "run_times": {"this_calculation": ["r²SCAN single point, 15 runs: from 4 s (14 atoms, 4×4×4 k-mesh) to 31 s (28 atoms, 32 k-points) on 4 vCPUs (Intel Xeon), summing to 5.3 min.", "r²SCAN single point, 33 runs (56 atoms, 16 k-points): 17 to 67 s each on 16 vCPUs, summing to 20 min.", "r²SCAN DFPT permittivity and Born charges with their ground state (14 atoms, 4×4×4 k-mesh, 4×4×4 k-mesh for the field's response in a reduced basis): 84 s on 4 vCPUs (Intel Xeon).", "phonopy, phonon spectrum and thermal properties from given force constants (14 atoms): 3 s on 4 vCPUs (AMD EPYC).", "phonopy, phonon dispersion from given force constants (14 atoms): 2 s on 4 vCPUs (AMD EPYC).", "Together these used 5.8 vCPU-hours."]}}